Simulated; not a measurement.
{"formula": "CdSiP2", "space_group": "I-42d", "property": "relaxed structure and ground state", "method": {"name": "PBEsol", "program": "dft", "in_general": "The crystal is relaxed with density functional theory in a plane-wave PAW code, using PBEsol, a GGA functional, with spin. DFT starts from a learned potential's guess (PET-MAD or PET-OMat) where that lies near the starting structure, and from the starting structure too where the guess goes far. A few collinear magnetic orders are tried wherever a moment survives, and the relaxation keeps the starting symmetry unless such an order lowers it. All this is at 0 K, for perfectly ordered crystals, without zero-point energy, spin–orbit coupling, a Hubbard U or long-range dispersion forces."}, "values": {"volume_Å3_per_atom": 20.9, "density_g_per_cm3": 4.02, "formation_energy_eV_per_atom": -0.213, "band_gap_eV": 1.24, "least_direct_gap_eV": 1.24, "magnetic_order": "none"}, "structure": {"cell": {"a": 5.644, "c": 10.497}, "sites": [["Cd", "4a", 0, 0, 0], ["Si", "4b", 0, 0, 0.5], ["P", "8d", 0.2927, 0.25, 0.125]], "relaxed_in": "PBEsol", "starting_structure": "a calculated one from the Open Quantum Materials Database", "before_relaxation": {"space_group": "I-42d", "cell": {"a": 5.714, "c": 10.494}, "sites": [["Cd", "4a", 0, 0, 0], ["Si", "4b", 0, 0, 0.5], ["P", "8d", 0.296, 0.25, 0.125]]}}, "notes_on_the_results": {"notes": ["Relaxed CdSiP₂: space group I-42d, 8 atoms in the primitive cell, 20.90 Å³ per atom, 4.02 g/cm³", "Neighbours: Cd has 4 P at 2.54 Å [CdP₄ tetrahedron, angles 106 to 118°]. Si has 4 P at 2.25 Å [SiP₄ tetrahedron]. P has 2 Si at 2.25 Å (117° apart) and 2 Cd at 2.54 Å. The shortest Cd–Cd distance is 3.85 Å, Cd–Si 3.85 Å and Si–Si 3.85 Å.", "Formation energy: −0.213 eV per atom, from hcp Cd (space group P6_3/mmc), Si (space group Fd-3m) and black P (space group Cmce; measured enthalpies start from red P or else from white P, which lies higher).", "Magnetism: no moments survive from a start with parallel spins.", "Band gap (PBEsol): 1.24 eV, direct, at Γ."]}, "run_times": {"this_calculation": ["PBEsol single point, 2 runs (8 atoms): 7 s (245 k-points) and 10 s (75 k-points, spin-polarised) on 4 vCPUs (Intel Xeon).", "PBEsol relaxation (8 atoms, 75 k-points, 5 steps): 8 s on 4 vCPUs (AMD EPYC).", "PBEsol single point with band energies, 2 runs (8 atoms, 75 k-points): 4 s (bands at 3 k-points) and 7 s (bands at 61 k-points) on 4 vCPUs.", "Together these used 2.4 vCPU-minutes."]}}